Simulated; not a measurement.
{"formula": "MgSnN2", "space_group": "I-42d", "property": "point defect", "of": {"defect": "C on N's site"}, "method": {"name": "r²SCAN supercell at one k-point, searched from several starting structures in PBEsol, corrected for its size, and set against HSE06's band edges", "program": "VASP 6.6.1, with our DFT code for the band edges and the permittivity, and pydefect 0.10.1 for the correction", "known_error": "Twenty-four acceptors' levels were 0.26 eV from measured ones on average, and mostly too deep; formation energies were 0.5 eV off for Schottky and Frenkel pairs, nearly all in halides, and a like calculation of neutral oxygen vacancies was 0.8 eV off."}, "notes": ["Charges from +1 to −1 were calculated, in a supercell of 64 atoms whose images lie 9.7 Å apart. There, at one mean-value k-point, away from Γ, VASP relaxed ten defect structures with PBEsol, and then, with r²SCAN, the best at each charge that the defect held. A relaxation stops, often at its first step in the second functional, once it is predicted to gain under 4 meV more in the first or 8 meV in the second, and that gain is counted. One that runs out of steps may have up to 50 meV left. The size correction (after Kumagai and Oba) uses a static permittivity of 9.3 to 10.2 by axis.", "Each charge's spin was chosen at a k-point that splits degenerate levels, and in PBEsol unless another came close there, so a higher one may be the true one. Only the nearest neighbours are listed, so longer bonds may be left out.", "The remaining notes are on the crystal's structure and ground state.", "The gap in r²SCAN is typically 20 to 30% too narrow, by our tests."], "caution": "Some of these results are doubtful; see the notes after them.", "values": {"host_band_gap_eV": 2.18, "stable_charges": [1, 0, -1], "transition_levels": [{"charges": "+1/0", "above_valence_band_eV": 0.6, "below_conduction_band_eV": 1.58}, {"charges": "0/-1", "above_valence_band_eV": 1.77, "below_conduction_band_eV": 0.4}], "formation_energy_with_fermi_level_at_valence_band_top_eV": {"+1": 3.73, "0": 4.33, "-1": 6.11}, "formation_energy_with_fermi_level_in_mid_gap_eV": 4.33, "growth_for_these_energies": {"chemical_potentials_from_elements_at_0_K_eV": {"C": -1.1, "N": -0.29}, "in_equilibrium_with": ["elemental Sn", "solid Mg₃N₂ from the Materials Project", "solid MgCN₂ from the Materials Project"]}, "unpaired_electrons": {"+1": 2, "0": 1, "-1": 0}, "capture_of_a_carrier": {"charge_before": -1, "captures": "hole", "zero_phonon_line_eV": 1.78, "relaxation_energy_eV": 0.42, "mean_phonon_energy_meV": 51, "huang_rhys_factor": 8.3, "classical_barrier_to_nonradiative_capture_eV": 1.07, "emission_peak_if_radiative_eV": 1.35, "emission_width_at_300_K_eV": 0.4}}, "structure": {"cell": {"a": 4.83, "c": 9.564}, "sites": [["Mg", "4a", 0, 0, 0], ["Sn", "4b", 0, 0, 0.5], ["N", "8d", 0.254, 0.25, 0.125]], "relaxed_in": "r²SCAN", "starting_structure": "a calculated one from the Open Quantum Materials Database"}, "ground_state": {"method": "r²SCAN", "program": "our DFT code", "energy_above_hull_meV_per_atom": 21, "magnetic_order": "none"}, "notes_on_the_results": {"notes": ["Aligned by the mean electrostatic potential, HSE06's valence-band top lies 0.54 eV below r²SCAN's, and its conduction-band bottom 0.12 eV above r²SCAN's, whose gap is 1.51 eV with the supercell's settings. These values leave out spin–orbit coupling, which hardly changes the ground state's gap. Unless it is said below, a deep level stays put while those edges move, so its depth changes by that edge's shift.", "At a charge of −1, it has 2 Sn at 2.07 Å and 2 Mg at 2.11 Å, where N had 2 Sn at 2.07 Å and 2 Mg at 2.10 Å. At a charge of 0, with one unpaired electron and 61% of the atoms' spin on one C, it has 2 Sn at 2.11 Å and 2 Mg at 2.19 Å, where N had 2 Sn at 2.07 Å and 2 Mg at 2.10 Å. At a charge of +1, with two unpaired electrons and 52% of the atoms' spin on one C, it has 2 Sn at 2.16 Å and 2 Mg at 2.27 Å, where N had 2 Sn at 2.07 Å and 2 Mg at 2.10 Å.", "By these energies the crystal can't form from N₂ at 1000 K and 1 bar (−1.03 eV for N), so the growth that needs the least of that gas is taken, whether or not it is the best.", "At a charge of −1 the defect can capture a hole from the valence-band top, which frees 1.78 eV. The atoms then move, by 1.7 amu^½ Å in mass-weighted distance, and give 0.42 eV to phonons, so the emission peaks at 1.35 eV. Of that relaxation, 0.14 eV is the correction for the cell's size, mostly for the ions' polarisation beyond it. The motion and its forces are only those within the cell. By the forces that set off that motion, the phonons' mean energy is 51 meV, and so the Huang–Rhys factor is 8.3. That makes the band 0.35 eV wide at half its height in the cold, and 0.40 eV at 300 K. The two states' parabolas cross 1.1 eV up, which is the classical barrier to capture without light. Any error in HSE06's gap passes into these energies. Stiff modes rule the phonons' mean energy, so the Huang–Rhys factor is a lower bound. In our tests in GaN, this method's emission peaks were 0.15 to 0.9 eV too low.", "The remaining notes are on the crystal's structure and ground state.", "The crystal lies 21 meV per atom above another structure of this formula, one from the Materials Project in space group Pna2_1."]}, "run_times": {"this_property": ["Our DFT code, HSE06 single point (8 atoms, 147 k-points): 7.6 min on 16 vCPUs (AMD EPYC).", "Our DFT code, r²SCAN single point with band energies (8 atoms, 6×6×6 k-mesh, bands at 4 k-points): 8 s on 4 vCPUs (AMD EPYC).", "Our DFT code, r²SCAN DFPT Γ-point phonons, permittivity and Born charges with their ground state (8 atoms, 200 k-points, further k-points of its own for the field's response): 28 s on 16 vCPUs (AMD EPYC).", "pydefect, finite-size charge corrections, 11 runs: 2 to 3 s each on 4 vCPUs, summing to 25 s.", "Its runs, timed or not, include those on the perfect crystal, and any on an element, but not those behind its hull of competing phases."]}}